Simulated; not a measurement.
{"formula": "Cs2Sn(IO3)6", "space_group": "R-3", "property": "infrared spectrum", "method": {"name": "r²SCAN, from the harmonic vibrations at Γ and the Born charges", "program": "dft", "known_error": "In our tests of r²SCAN on 200 measured infrared and Raman lines of 41 crystals, half of the frequencies were within 1.6% and nine in ten within 7%, soft ones worst, but no intensity was compared with a measurement."}, "notes": ["By symmetry, the optical modes are 13Ag + 13Eg, seen in Raman spectra alone; and 13Au + 13Eu, seen in infrared spectra alone.", "Only a few kinds of bond are examined in naming a mode's motion, so it may also stretch others.", "The lines are at their harmonic, transverse frequencies. Stability away from Γ wasn't calculated. Intensities are areas, averaged over directions and for a mole of the formula as it's written. A relative one has the largest as 100, and is null where symmetry forbids the line. Brackets give the direction of the field that is absorbed. Only the main shares of the kinetic energy are given.", "The values leave out spin–orbit coupling.", "The remaining notes are on the crystal's structure and ground state.", "The gap in r²SCAN is typically 20 to 30% too narrow, by our tests."], "values": {"infrared_active_lines": 26, "strongest_line_cm-1": 707, "its_intensity_km_per_mol": 6539, "total_intensity_km_per_mol": 16227, "highest_polar_longitudinal_frequency_cm-1": 838, "lines": [{"frequency_cm-1": 46, "symmetry": "Ag", "relative_intensity": null, "raman_active": true, "kinetic_energy": "I 65%, O 35%", "motion": "shifts IO₃ groups"}, {"frequency_cm-1": 53, "symmetry": "Eg", "relative_intensity": null, "raman_active": true, "kinetic_energy": "Cs 71%, I 19%"}, {"frequency_cm-1": 60, "symmetry": "Eu (⊥ c)", "relative_intensity": 2, "raman_active": false, "kinetic_energy": "Cs 46%, I 30%, O 22%"}, {"frequency_cm-1": 61, "symmetry": "Au (∥ c)", "relative_intensity": 1, "raman_active": false, "kinetic_energy": "Cs 55%, O 27%"}, {"frequency_cm-1": 71, "symmetry": "Eg", "relative_intensity": null, "raman_active": true, "kinetic_energy": "I 47%, O 38%, Cs 15%", "motion": "shifts IO₃ groups"}, {"frequency_cm-1": 81, "symmetry": "Ag", "relative_intensity": null, "raman_active": true, "kinetic_energy": "Cs 49%, I 42%"}, {"frequency_cm-1": 84, "symmetry": "Au (∥ c)", "relative_intensity": 2, "raman_active": false, "kinetic_energy": "O 37%, I 32%, Cs 17%"}, {"frequency_cm-1": 88, "symmetry": "Eu (⊥ c)", "relative_intensity": 2, "raman_active": false, "kinetic_energy": "I 37%, O 33%, Cs 20%", "motion": "shifts IO₃ groups"}, {"frequency_cm-1": 89, "symmetry": "Ag", "relative_intensity": null, "raman_active": true, "kinetic_energy": "I 47%, Cs 43%"}, {"frequency_cm-1": 98, "symmetry": "Eg", "relative_intensity": null, "raman_active": true, "kinetic_energy": "I 68%, O 26%", "motion": "shifts IO₃ groups"}, {"frequency_cm-1": 101, "symmetry": "Eu (⊥ c)", "relative_intensity": 0, "raman_active": false, "kinetic_energy": "I 67%, O 19%", "motion": "shifts IO₃ groups"}, {"frequency_cm-1": 109, "symmetry": "Au (∥ c)", "relative_intensity": 0, "raman_active": false, "kinetic_energy": "I 70%, O 26%", "motion": "shifts IO₃ groups"}, {"frequency_cm-1": 110, "symmetry": "Eg", "relative_intensity": null, "raman_active": true, "kinetic_energy": "I 61%, O 34%", "motion": "shifts IO₃ groups"}, {"frequency_cm-1": 123, "symmetry": "Au (∥ c)", "relative_intensity": 2, "raman_active": false, "kinetic_energy": "O 65%, Sn 22%", "motion": "turns IO₃ groups"}, {"frequency_cm-1": 126, "symmetry": "Ag", "relative_intensity": null, "raman_active": true, "kinetic_energy": "O 76%, I 21%", "motion": "turns IO₃ groups"}, {"frequency_cm-1": 129, "symmetry": "Ag", "relative_intensity": null, "raman_active": true, "kinetic_energy": "O 52%, I 44%"}, {"frequency_cm-1": 132, "symmetry": "Au (∥ c)", "relative_intensity": 0, "raman_active": false, "kinetic_energy": "I 46%, O 46%"}, {"frequency_cm-1": 144, "symmetry": "Eu (⊥ c)", "relative_intensity": 8, "raman_active": false, "kinetic_energy": "O 64%, Sn 18%", "motion": "turns IO₃ groups"}, {"frequency_cm-1": 152, "symmetry": "Ag", "relative_intensity": null, "raman_active": true, "kinetic_energy": "O 84%, I 16%", "motion": "turns IO₃ groups"}, {"frequency_cm-1": 157, "symmetry": "Eg", "relative_intensity": null, "raman_active": true, "kinetic_energy": "O 75%, I 22%", "motion": "turns IO₃ groups"}, {"frequency_cm-1": 170, "symmetry": "Eu (⊥ c)", "relative_intensity": 0, "raman_active": false, "kinetic_energy": "O 75%, I 15%", "motion": "turns IO₃ groups"}, {"frequency_cm-1": 174, "symmetry": "Au (∥ c)", "relative_intensity": 0, "raman_active": false, "kinetic_energy": "O 78%, I 16%", "motion": "turns IO₃ groups"}, {"frequency_cm-1": 185, "symmetry": "Eg", "relative_intensity": null, "raman_active": true, "kinetic_energy": "O 85%", "motion": "turns IO₃ groups"}, {"frequency_cm-1": 200, "symmetry": "Eu (⊥ c)", "relative_intensity": 2, "raman_active": false, "kinetic_energy": "O 74%", "motion": "turns IO₃ groups"}, {"frequency_cm-1": 234, "symmetry": "Ag", "relative_intensity": null, "raman_active": true, "kinetic_energy": "O 92%", "motion": "turns IO₃ groups"}, {"frequency_cm-1": 239, "symmetry": "Eg", "relative_intensity": null, "raman_active": true, "kinetic_energy": "O 90%", "motion": "turns IO₃ groups"}, {"frequency_cm-1": 256, "symmetry": "Au (∥ c)", "relative_intensity": 0, "raman_active": false, "kinetic_energy": "O 74%, Sn 21%"}, {"frequency_cm-1": 268, "symmetry": "Eu (⊥ c)", "relative_intensity": 8, "raman_active": false, "kinetic_energy": "O 70%, Sn 24%"}, {"frequency_cm-1": 297, "symmetry": "Au (∥ c)", "relative_intensity": 2, "raman_active": false, "kinetic_energy": "O 89%", "motion": "bends IO₃ groups"}, {"frequency_cm-1": 303, "symmetry": "Eg", "relative_intensity": null, "raman_active": true, "kinetic_energy": "O 90%", "motion": "bends IO₃ groups"}, {"frequency_cm-1": 311, "symmetry": "Eu (⊥ c)", "relative_intensity": 9, "raman_active": false, "kinetic_energy": "O 89%", "motion": "bends IO₃ groups"}, {"frequency_cm-1": 326, "symmetry": "Ag", "relative_intensity": null, "raman_active": true, "kinetic_energy": "O 93%", "motion": "bends IO₃ groups"}, {"frequency_cm-1": 343, "symmetry": "Ag", "relative_intensity": null, "raman_active": true, "kinetic_energy": "O 81%, I 19%", "motion": "bends IO₃ groups"}, {"frequency_cm-1": 348, "symmetry": "Eu (⊥ c)", "relative_intensity": 15, "raman_active": false, "kinetic_energy": "O 81%, I 17%", "motion": "bends IO₃ groups"}, {"frequency_cm-1": 352, "symmetry": "Eg", "relative_intensity": null, "raman_active": true, "kinetic_energy": "O 88%", "motion": "bends IO₃ groups"}, {"frequency_cm-1": 373, "symmetry": "Au (∥ c)", "relative_intensity": 4, "raman_active": false, "kinetic_energy": "O 91%", "motion": "bends IO₃ groups"}, {"frequency_cm-1": 411, "symmetry": "Eg", "relative_intensity": null, "raman_active": true, "kinetic_energy": "O 91%", "motion": "bends IO₃ groups"}, {"frequency_cm-1": 417, "symmetry": "Ag", "relative_intensity": null, "raman_active": true, "kinetic_energy": "O 95%", "motion": "bends IO₃ groups"}, {"frequency_cm-1": 422, "symmetry": "Eu (⊥ c)", "relative_intensity": 6, "raman_active": false, "kinetic_energy": "O 83%", "motion": "bends IO₃ groups"}, {"frequency_cm-1": 438, "symmetry": "Au (∥ c)", "relative_intensity": 6, "raman_active": false, "kinetic_energy": "O 73%, Sn 17%", "motion": "bends IO₃ groups"}, {"frequency_cm-1": 660, "symmetry": "Eg", "relative_intensity": null, "raman_active": true, "kinetic_energy": "O 93%", "motion": "stretches I–O antisymmetrically"}, {"frequency_cm-1": 707, "symmetry": "Eu (⊥ c)", "relative_intensity": 100, "raman_active": false, "kinetic_energy": "O 92%", "motion": "stretches I–O antisymmetrically"}, {"frequency_cm-1": 729, "symmetry": "Au (∥ c)", "relative_intensity": 3, "raman_active": false, "kinetic_energy": "O 94%", "motion": "stretches I–O antisymmetrically"}, {"frequency_cm-1": 745, "symmetry": "Au (∥ c)", "relative_intensity": 64, "raman_active": false, "kinetic_energy": "O 88%", "motion": "stretches I–O antisymmetrically"}, {"frequency_cm-1": 745, "symmetry": "Ag", "relative_intensity": null, "raman_active": true, "kinetic_energy": "O 89%", "motion": "stretches I–O"}, {"frequency_cm-1": 773, "symmetry": "Eu (⊥ c)", "relative_intensity": 7, "raman_active": false, "kinetic_energy": "O 86%", "motion": "stretches I–O antisymmetrically"}, {"frequency_cm-1": 775, "symmetry": "Eg", "relative_intensity": null, "raman_active": true, "kinetic_energy": "O 88%", "motion": "stretches I–O"}, {"frequency_cm-1": 784, "symmetry": "Ag", "relative_intensity": null, "raman_active": true, "kinetic_energy": "O 89%", "motion": "stretches I–O"}, {"frequency_cm-1": 804, "symmetry": "Eu (⊥ c)", "relative_intensity": 6, "raman_active": false, "kinetic_energy": "O 92%", "motion": "stretches I–O"}, {"frequency_cm-1": 819, "symmetry": "Au (∥ c)", "relative_intensity": 1, "raman_active": false, "kinetic_energy": "O 92%", "motion": "stretches I–O"}, {"frequency_cm-1": 828, "symmetry": "Eg", "relative_intensity": null, "raman_active": true, "kinetic_energy": "O 90%", "motion": "stretches I–O"}, {"frequency_cm-1": 832, "symmetry": "Ag", "relative_intensity": null, "raman_active": true, "kinetic_energy": "O 94%", "motion": "stretches I–O"}]}, "structure": {"cell": {"a": 11.768, "c": 11.804}, "sites": [["Cs", "6c", 0, 0, 0.3385], ["Sn", "3a", 0, 0, 0], ["I", "18f", 0.0227, 0.4065, 0.7766], ["O", "18f", 0.0348, 0.5738, 0.3598], ["O", "18f", 0.0557, 0.1544, 0.1094], ["O", "18f", 0.0594, 0.5375, 0.13]], "relaxed_in": "r²SCAN", "starting_structure": "a calculated one from the Materials Cloud three-dimensional crystals database, as copied in the data set Massive Atomic Diversity"}, "ground_state": {"method": "r²SCAN", "program": "dft", "energy_above_hull_meV_per_atom": 0, "magnetic_order": "none"}, "notes_on_the_results": {"notes": ["The Born charges, as means over directions and each element's atoms, are 1.43 for Cs, 5.02 for Sn, 3.86 for I and −1.73 for O. A line's dipole needn't follow from the mean Born charges, since their principal values run from 2.63 to 4.82 for I and from −3.55 to −0.88 for O."]}, "run_times": {"this_property": ["r²SCAN DFPT Γ-point phonons, permittivity and Born charges with their ground state (27 atoms, 3×3×3 k-mesh, further k-points of its own for the field's response): 42 s on 16 vCPUs (AMD EPYC)."]}}